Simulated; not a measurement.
{"material": "amorphous Ge₉Te₆₃Se₂₈", "family": "selector and phase-change alloys", "design": {"base": "Te", "second": "Ge", "second_percent": 9, "third": "Se", "third_percent": 28, "fourth": null, "fourth_percent": 0}, "nominal_atomic_percent": {"Ge": 9.0, "Se": 28.0, "Te": 63.0}, "method": "A learned potential (a NEP) cooled 6 melts of about 100 atoms (starting temperature 1200 K) at 0.7 K/ps, under 0.3 GPa, and another, PET-MAD, annealed them. r²SCAN+rVV10 then relaxed each glass's atoms and volume at 0 K. The melts were cooled under a load, which was chosen to bring six trial glasses near their measured densities. So fast a quench leaves more disorder than a real glass has, and the composition may really crystallise or unmix. VASP then calculated the cells in r²SCAN+rVV10 at one k-point, without spin. A cell counts as relaxed if no force is over 0.15 eV/Å. A learned potential proposes how the ions follow a strain or a field, and directions in which it slides are pinned. That can leave one cell's modulus a fifth too high. The moduli are Voigt's averages, an upper bound. Neighbours are counted within 0.4 Å of the sum of their covalent radii but not across four-membered rings, and their means are over the atoms. The mean bond length averages each kind of bond's median. The formation energy is from the elements' crystals and molecules, whose runs had their own cutoff and k-meshes, with no correction. The electrons' responses are plain r²SCAN's. The spectrum is of independent electrons on a finer mesh, with the empty bands raised by HSE06's shift. Tauc's line is fitted where α is 100,000 to 400,000 per cm. The index is at 1550 nm, from that spectrum alone. The index leaves out the defects' absorption, below the Tauc gap or under 0.25 eV in r²SCAN. A nearly gapless cell's index can be a fifth from the others'.", "check_against_measurements": {"summary": "Against measurements on chalcogenide films and glasses, this method's mean error, and its root-mean-square error in a change, were: density 3% low and 4% (32 cases, and 1 with no value); Young's modulus 14% low and 20% (32 cases); index 7% high and 11% (18 cases); dielectric constant κ 4% high and 24% (8 cases, and 2 with no value); Tauc gap 22% low and 29% (27 cases). Over amorphous materials of all sorts, they were 1% high and 2% for 50 bond lengths, and 1% high and 13% for 53 coordination numbers. Between like materials the Tauc gap did no better than predicting no change. There were too few cases to judge dielectric constant κ. No formation energy or thermal conductivity was compared.", "properties": {"density": {"bar": "met", "least_change_taken_as_resolved": "10%"}, "Young's modulus": {"bar": "missed, with an error in a change of 20%, against a bar of 13% and 44% for predicting no change", "least_change_taken_as_resolved": "22%"}, "refractive index": {"bar": "missed, with an error in a change of 11%, against a bar of 3.5% and 22% for predicting no change", "least_change_taken_as_resolved": "13%"}, "mean bond length": {"bar": "missed, with an error in a change of 2.7% among films, against a bar of 2% and 22% for predicting no change", "least_change_taken_as_resolved": "4%"}, "mean coordination number": {"bar": "missed, with an error in a change of 13% (15% among films), against a bar of 10% and 69% for predicting no change", "least_change_taken_as_resolved": "17%"}}, "failed": {"Tauc gap, between like materials": "an error in a change of 29%, against a bar of 9% and 24% for predicting no change"}}, "remarks": ["Tauc's line is fitted to the cells' mean r²SCAN spectrum of independent electrons, raised by that much, where α is 100,000 to 400,000 cm⁻¹."], "density_g_per_cm3": {"mean": 5.268, "standard_error": 0.019, "cells": 5}, "youngs_modulus_gpa": {"mean": 18.262, "standard_error": 0.684, "cells": 5}, "refractive_index": {"mean": 4.242, "standard_error": 0.194, "cells": 3}, "tauc_gap_ev": {"mean": 0.66, "standard_error": 0.067, "cells": 3}, "mean_coordination": {"mean": 2.308, "standard_error": 0.016, "cells": 5}, "mean_bond_length_angstrom": {"mean": 2.655, "standard_error": 0.004, "cells": 5}, "formation_energy_ev_per_atom": {"mean": 0.043, "standard_error": 0.004, "cells": 5}, "reuss_lower_bound_on_youngs_modulus_gpa": 16.697, "neighbours": {"Ge": {"Se": {"number": 3.267, "median_distance_angstrom": 2.39}, "Te": {"number": 0.733, "median_distance_angstrom": 2.628}}, "Se": {"Ge": {"number": 1.05, "median_distance_angstrom": 2.39}, "Se": {"number": 0.057, "median_distance_angstrom": 2.376}, "Te": {"number": 0.871, "median_distance_angstrom": 2.609}}, "Te": {"Ge": {"number": 0.105, "median_distance_angstrom": 2.628}, "Se": {"number": 0.387, "median_distance_angstrom": 2.609}, "Te": {"number": 1.721, "median_distance_angstrom": 2.827}}}, "spectrum": {"note": "Near and below the gap it includes the defect states that so fast a quench leaves.", "photon_energy_ev": [0.2, 0.7, 1.2, 1.7, 2.2, 2.7, 3.2, 3.7], "epsilon_2": [0.0, 6.814, 6.865, 12.12, 15.405, 15.768, 13.884, 10.582]}, "notes_on_the_results": {"remarks": ["Cell 1 gave no response to a field. Its gap in r²SCAN is under 0.25 eV, which is too narrow for a finite field.", "Cell 2 gave no response to a field. Its gap in r²SCAN is under 0.25 eV, which is too narrow for a finite field.", "Cell 3 gave no relaxation. The relaxation stalled.", "Cell 4 gave no response to a field. Its gap in r²SCAN is under 0.25 eV, which is too narrow for a finite field.", "HSE06's highest filled and lowest empty levels at Γ, which may be a defect's, lie 0.48, 0.31, 0.25 eV apart in the cells. It puts the six levels on each side of the gap 0.30 eV further apart, on average, than r²SCAN does.", "The cells' own indices are 4.013, 4.079, 4.612, and those cells' mean density is 5.288 g/cm³.", "These cells' mean spectrum absorbs at the index's wavelength (α is about 50,000 cm⁻¹), so that figure is the real part."]}, "run_times": ["melt and quench on a learned NEP in LAMMPS, and an anneal on PET-MAD-S 1.6, 6 runs (100 atoms): 930 to 1,749 s each on 4 vCPUs (AMD EPYC).", "r²SCAN+rVV10 relaxation in VASP, 6 runs (100 atoms): 880 to 2,850 s each on 16 vCPUs (AMD EPYC, Intel Xeon).", "a step, with no result, 3 runs: 69 to 236 s each on 16 vCPUs (AMD EPYC, Intel Xeon).", "r²SCAN+rVV10 elastic constants in VASP, 5 runs (100 atoms): 1,141 to 2,037 s each on 16 vCPUs (AMD EPYC, Intel Xeon).", "HSE06 levels in VASP, 3 runs (100 atoms): 210 to 324 s each on 16 vCPUs (AMD EPYC, Intel Xeon).", "r²SCAN optical spectrum in VASP, 3 runs (100 atoms): 576 to 1,051 s each on 16 vCPUs (AMD EPYC, Intel Xeon)."]}